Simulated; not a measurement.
{"formula": "Rb2BaCeS4", "space_group": "Imma", "property": "relaxed structure and formation energy", "method": {"name": "r²SCAN+rVV10", "program": "dft", "known_error": "On compounds with a large volume per atom in our tests, it missed measured formation enthalpies by 0.06 eV per atom and volumes by 1.7% on average. Its competing phases and elements may have used any of our builds. Put on one zero, their energies agreed within 0.13 meV per atom in nine of ten, but about one magnetic run in fifty ended in another state."}, "notes": ["A learned potential took the relaxation's first steps, and DFT finished it. No distortion of lower symmetry was looked for, except any that an order of spins or orbitals brings, so the crystal may be unstable against one.", "The hull is built from a list of measured and predicted phases of these elements, in the same method. Most of those were relaxed by a learned potential and then loosely by DFT, which in a few left the potential's cell as it was.", "A label such as Rb1 counts that element's sites, in the structure's order.", "The formation energy is relative to bcc Rb, bcc Ba, fcc Ce and orthorhombic S₈.", "Our list of phases has no other structure of this formula, so none was compared.", "r²SCAN leaves the 4f electron of trivalent Ce at the Fermi level, which can make an insulator a metal. A partly filled 4f shell has several states in r²SCAN, and a calculation can end in one that is up to 0.1 eV per atom above the lowest."], "caution": "Some of these results are doubtful; see the notes after them.", "values": {"formation_energy_eV_per_atom": -1.948, "energy_above_hull_meV_per_atom": 25, "cohesive_energy_eV_per_atom": 4.52, "band_gap_eV": 1.07, "gap_is_direct": false, "least_direct_gap_eV": 1.08, "density_g_per_cm3": 3.87, "volume_Å3_per_atom": 30.9, "magnetic_order": "none", "dimensions_of_bonding": 3, "is_polar": false, "nearest_neighbours_Å": {"Ce–S": 2.7, "Ba–S": 3.11, "Rb–S": 3.23}, "neighbours": {"Rb1": "6 S at 3.23 Å [RbS₆ octahedron, angles 76 to 104°]", "Rb2": "6 S (4 at 3.47 and 2 at 3.59 Å) [RbS₆ octahedron, angles 77 to 103°]", "Ba": "6 S (4 at 3.11 and 2 at 3.13 Å) [BaS₆ octahedron, angles 76 to 104°]", "Ce": "6 S (2 at 2.70 and 4 at 2.83 Å) [CeS₆ octahedron, angles 81 to 99°]", "S1": "2 Ce at 2.83 Å (99° apart), 1 Ba at 3.13 Å and 3 Rb (1 at 3.23 and 2 at 3.47 Å)", "S2": "1 Ce at 2.70 Å, 2 Ba at 3.11 Å and 3 Rb (2 at 3.23 and 1 at 3.59 Å)"}, "lowest_mixture_of_other_formulas": [{"formula": "Rb3BaCe2S6", "space_group": "C2/m", "share_of_atoms": 0.75, "formation_energy_eV_per_atom": -2.038, "structure_is_from": "Alexandria"}, {"formula": "BaS", "space_group": "Fm-3m", "share_of_atoms": 0.125, "formation_energy_eV_per_atom": -2.448, "structure_is_from": "the Materials Project"}, {"formula": "Rb2S2", "space_group": "P-62m", "share_of_atoms": 0.125, "formation_energy_eV_per_atom": -1.103, "structure_is_from": "the Materials Project"}], "energy_above_that_mixture_meV_per_atom": 25}, "structure": {"cell": {"a": 8.61, "b": 9.129, "c": 12.58}, "sites": [["Rb", "4a", 0, 0, 0], ["Rb", "4c", 0.25, 0.25, 0.25], ["Ba", "4b", 0, 0, 0.5], ["Ce", "4d", 0.25, 0.25, 0.75], ["S", "8h", 0, 0.0487, 0.746], ["S", "8i", 0.2394, 0.25, 0.5355]], "relaxed_in": "r²SCAN+rVV10", "before_relaxation": {"source": "a calculated one from the Alexandria database", "space_group": "Imma", "cell": {"a": 8.724, "b": 9.205, "c": 12.726}, "sites": [["Rb", "4a", 0, 0, 0], ["Rb", "4c", 0.25, 0.25, 0.25], ["Ba", "4b", 0, 0, 0.5], ["Ce", "4d", 0.25, 0.25, 0.75], ["S", "8h", 0, 0.0507, 0.7457], ["S", "8i", 0.2387, 0.25, 0.5369]]}}, "notes_on_the_results": {"notes": ["Through its 6 S, Ba shares edges with 2 Ba and 4 Ce. Through its 6 S, Ce shares edges with 4 Ba and 2 Ce. That count leaves out Rb.", "No moments survive from a start with parallel spins.", "The band gap is indirect, from the zone-boundary point k = (0, 0, 1) to the zone-boundary point k = (0, 0.5, 0.5). The least direct gap lies at the zone-boundary point k = (0, 0, 1). Here k is in the reciprocal axes of the conventional cell.", "At its size, the gap in r²SCAN+rVV10 is typically 20 to 40% too narrow, by our tests, and can be under half the real one.", "Its Ce comes out tetravalent, with no moment, which is doubtful in a compound without N, O, F or Cl: in our tests Ce was trivalent in all 30 such compounds that had a gap and a measured structure, though most of their formulas ask for that. So the real crystal, if it exists, may have moments on Ce, and then a narrower gap or none, whatever the method's usual error."]}, "run_times": {"relaxation_and_ground_state": ["The learned potential PET-MAD, first guess at the structure, which DFT may not use (16 atoms): 21 s on 4 vCPUs (Intel Xeon).", "r²SCAN+rVV10 single point, 2 runs (16 atoms): 14 s (72 k-points) and 15 s (3×3×3 k-mesh, spin-polarised) on 4 vCPUs (AMD EPYC).", "r²SCAN+rVV10 relaxation (16 atoms, 3×3×3 k-mesh, 5 steps): 9 s on 16 vCPUs (Intel Xeon).", "r²SCAN+rVV10 single point with band energies, 2 runs (16 atoms, 3×3×3 k-mesh): 8 s (bands at 56 k-points) and 9 s (bands at 29 k-points) on 16 vCPUs (AMD EPYC).", "Together these used 10 vCPU-minutes."]}}